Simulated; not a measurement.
{"formula": "Nb6Mo5Ga", "space_group": "Immm", "property": "relaxed structure and formation energy", "method": {"name": "r²SCAN", "program": "dft", "known_error": "On alloys and other crystals with few anions or none in our tests, it missed measured formation enthalpies by 0.05 eV per atom and volumes by 1.5% on average. Its competing phases and elements may have used any of our builds. Put on one zero, their energies agreed within 0.13 meV per atom in nine of ten, but about one magnetic run in fifty ended in another state."}, "notes": ["A learned potential took the relaxation's first steps, and DFT finished it. No distortion of lower symmetry was looked for, except any that an order of spins or orbitals brings, so the crystal may be unstable against one.", "The hull is built from a list of measured and predicted phases of these elements, in the same method. Most of those were relaxed by a learned potential and then loosely by DFT, which in a few left the potential's cell as it was.", "In our tests the cohesive energies of 22 transition metals missed by 0.4 eV per atom on average, and a compound carries its elements' errors in proportion.", "The states at the Fermi level are averaged over about 0.1 eV.", "A label such as Nb1 counts that element's sites, in the structure's order.", "The formation energy is relative to bcc Nb, bcc Mo and α-Ga.", "Our list of phases has no other structure of this formula, so none was compared."], "structure": {"cell": {"a": 4.524, "b": 6.472, "c": 13.676}, "sites": [["Nb", "4g", 0, 0.2413, 0], ["Nb", "8l", 0, 0.253, 0.3317], ["Mo", "2b", 0, 0.5, 0.5], ["Mo", "4i", 0, 0, 0.1685], ["Mo", "4j", 0.5, 0, 0.3397], ["Ga", "2c", 0.5, 0.5, 0]], "relaxed_in": "r²SCAN", "before_relaxation": {"source": "a calculated one from the Alexandria database", "space_group": "Immm", "cell": {"a": 4.556, "b": 6.507, "c": 13.738}, "sites": [["Nb", "4g", 0, 0.2412, 0], ["Nb", "8l", 0, 0.2529, 0.3317], ["Mo", "2b", 0, 0.5, 0.5], ["Mo", "4i", 0, 0, 0.1684], ["Mo", "4j", 0.5, 0, 0.3391], ["Ga", "2c", 0.5, 0.5, 0]]}}, "values": {"formation_energy_eV_per_atom": -0.156, "energy_above_hull_meV_per_atom": 41, "cohesive_energy_eV_per_atom": 5.96, "band_gap_eV": 0.0, "states_at_fermi_level_per_eV_per_atom": 0.56, "unenhanced_sommerfeld_coefficient_mJ_per_K2_per_mol_of_atoms": 1.32, "density_g_per_cm3": 9.18, "volume_Å3_per_atom": 16.68, "magnetic_order": "none", "dimensions_of_bonding": 3, "is_polar": false, "nearest_neighbours_Å": {"Nb–Mo": 2.75, "Nb–Ga": 2.81}, "neighbours": {"Nb1": "6 Mo (2 at 2.75, 2 at 2.76 and 2 at 2.78 Å), 2 Ga at 2.81 Å and 6 Nb (1 at 3.12, 4 at 3.23 and 1 at 3.35 Å)", "Nb2": "7 Mo at 2.77 to 2.84 Å, 1 Ga at 2.82 Å and 6 Nb at 3.18 to 3.27 Å", "Mo1": "8 Nb (4 at 2.75 and 4 at 2.80 Å), 4 Mo at 3.23 Å and 2 Ga at 3.24 Å", "Mo2": "8 Nb (6 at 2.77 and 2 at 2.78 Å) and 6 Mo (2 at 3.23, 2 at 3.24 and 2 at 3.25 Å)", "Mo3": "8 Nb (2 at 2.76, 4 at 2.79 and 2 at 2.84 Å), 2 Ga at 3.15 Å and 4 Mo (2 at 3.24 and 2 at 3.25 Å)", "Ga": "8 Nb (4 at 2.81 and 4 at 2.82 Å) and 6 Mo (4 at 3.15 and 2 at 3.24 Å)"}, "lowest_mixture_of_other_formulas": [{"formula": "NbMo", "space_group": "Pm-3m", "share_of_atoms": 0.417, "formation_energy_eV_per_atom": -0.13, "structure_is_from": "OQMD"}, {"formula": "Nb4Mo5", "space_group": "P-3m1", "share_of_atoms": 0.375, "formation_energy_eV_per_atom": -0.133, "structure_is_by_analogy": true}, {"formula": "Nb3Ga2", "space_group": "P4/mbm", "share_of_atoms": 0.208, "formation_energy_eV_per_atom": -0.449, "structure_is_from": "the Materials Project"}], "energy_above_that_mixture_meV_per_atom": 41}, "notes_on_the_results": {"notes": ["No lower state came from starting with parallel or opposed spins."]}, "run_times": {"relaxation_and_ground_state": ["The learned potential PET-MAD, first guess at the structure, which DFT may not use (12 atoms): 12 s on 4 vCPUs (AMD EPYC).", "r²SCAN single point, 10 runs (12 atoms): from 13 s (160 k-points, light settings) to 30 s (160 k-points, spin-polarised, light settings) on 4 vCPUs (AMD EPYC), summing to 3.6 min.", "r²SCAN single point (12 atoms, 480 k-points): 10 s on 16 vCPUs (AMD EPYC).", "r²SCAN relaxation (12 atoms, 192 k-points, 6 steps): 12 s on 16 vCPUs (AMD EPYC).", "r²SCAN single point with band energies (12 atoms, 240 k-points, bands at 193 k-points): 14 s on 16 vCPUs (AMD EPYC).", "Together these used 25 vCPU-minutes."]}}